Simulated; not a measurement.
{"formula": "K2LiGaAs2", "space_group": "Cmce", "property": "spin–orbit splittings at the band edges", "method": {"name": "r²SCAN with spin–orbit coupling", "program": "dft", "known_error": "In our tests on 11 semiconductors with no atom heavier than tellurium, r²SCAN's split-off energies were typically 5% under the measured ones (in Carrier and Wei, arXiv:cond-mat/0403409), while its gaps are usually too narrow, and its spin splittings have had only one test against measurement (Sakano et al., arXiv:1205.3005)."}, "notes": ["The bands, and so the gap, were made self-consistent with spin–orbit coupling, with no atom moved.", "The crystal has an inversion, which with time reversal keeps every level twofold, so no band's spins are split.", "Coordinates of k are in the reciprocal axes of the conventional cell.", "The remaining notes are on the crystal's structure and ground state.", "The gap in r²SCAN is typically 20 to 30% too narrow, by our tests."], "values": {"r²SCAN_gap_without_the_coupling_eV": 1.31, "r²SCAN_gap_with_the_coupling_eV": 1.26, "valence_top_at": "zone-boundary point k = (0, 1, 0)", "conduction_bottom_at": "Γ", "valence_spin_splitting_meV": 0, "valence_spin_splitting_coefficient_α_eV_Å": 0, "conduction_spin_splitting_meV": 0, "conduction_spin_splitting_coefficient_α_eV_Å": 0}, "structure": {"cell": {"a": 12.453, "b": 15.299, "c": 6.23}, "sites": [["K", "8e", 0.25, 0.1731, 0.25], ["K", "8f", 0, 0.1716, 0.7184], ["Li", "8d", 0.3798, 0, 0], ["Ga", "8d", 0.1317, 0, 0], ["As", "8e", 0.25, 0.407, 0.25], ["As", "8f", 0, 0.0926, 0.2111]], "relaxed_in": "r²SCAN", "starting_structure": "a measured one from the Crystallography Open Database"}, "ground_state": {"method": "r²SCAN", "program": "dft", "energy_above_hull_meV_per_atom": 0, "magnetic_order": "none"}, "notes_on_the_results": {"notes": ["Without the coupling, neither edge is a threefold level that lies clear of the other bands, so no split-off energy is given."]}, "run_times": {"this_property": ["r²SCAN+SOC single point with band energies (24 atoms, 16 k-points, with a search for the band edges over many further k-points): 27 s on 16 vCPUs (AMD EPYC)."]}}